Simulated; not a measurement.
{"formula": "NaCr(SeO4)2", "space_group": "C2/m", "property": "electric field gradients and quadrupole couplings", "method": {"name": "r²SCAN", "program": "dft", "known_error": "In our tests on 74 crystals, none a known magnet or with a U, 83 quadrupole couplings lay typically 10% from the measured ones, but small ones can be far off, and in four salts with nearly degenerate d orbitals Fe's Mössbauer splittings were mostly 1.6 to 3 times too large."}, "notes": ["The gradients are for atoms at rest. Vzz is the tensor's principal value of largest size. A coupling is the size of eQVzz/h, for the isotope's tabulated quadrupole moment Q (Stone, IAEA, INDC(NDS)-0833, 2021). A site's number counts its element's sites in the structure's order.", "The gradients are those of the magnetic state, whose order, uneven filling of the orbitals or slight distortion can give a site a gradient or an asymmetry that the structure's symmetry forbids. Where it makes a site's atoms differ, the largest is given. An NQR line leaves out the hyperfine field of that order, which would split it.", "The remaining notes are on the crystal's structure and ground state.", "r²SCAN can choose the wrong magnetic order, or give one to a crystal that really has none."], "caution": "The crystal's structure or ground state is in some doubt; see the notes after the results.", "structure": {"cell": {"a": 8.169, "b": 5.408, "c": 7.089, "beta": 91.93}, "sites": [["Na", "2a", 0, 0, 0], ["Cr", "2c", 0, 0, 0.5], ["Se", "4i", 0.3637, 0, 0.7198], ["O", "4i", 0.2382, 0, 0.5324], ["O", "4i", 0.2841, 0, 0.9237], ["O", "8j", 0.0159, 0.2515, 0.296]], "relaxed_in": "r²SCAN", "starting_structure": "a calculated one from the Open Quantum Materials Database"}, "values": {"sites": {"Na": {"Vzz_1e21_V_per_m2": -0.9, "asymmetry": 0.71, "Vzz_axis": "at 30° to its shortest bond (to O)", "isotope": "23Na", "quadrupole_coupling_size_MHz": 2.27, "highest_NQR_line_MHz": 1.23}, "Cr": {"Vzz_1e21_V_per_m2": -1.68, "asymmetry": 0.46, "isotope": "53Cr", "quadrupole_coupling_size_MHz": 6.09, "highest_NQR_line_MHz": 3.15}, "Se": {"Vzz_1e21_V_per_m2": -6.28, "asymmetry": 0.29}, "O1": {"Vzz_1e21_V_per_m2": 17.7, "asymmetry": 0.33, "isotope": "17O", "quadrupole_coupling_size_MHz": 10.9, "highest_NQR_line_MHz": 3.22}, "O2": {"Vzz_1e21_V_per_m2": 18.4, "asymmetry": 0.12, "isotope": "17O", "quadrupole_coupling_size_MHz": 11.4, "highest_NQR_line_MHz": 3.4}, "O3": {"Vzz_1e21_V_per_m2": 17.1, "asymmetry": 0.28, "isotope": "17O", "quadrupole_coupling_size_MHz": 10.6, "highest_NQR_line_MHz": 3.14}}}, "ground_state": {"method": "r²SCAN", "program": "dft", "energy_above_hull_meV_per_atom": 0, "magnetic_order": "antiferromagnetic"}, "notes_on_the_results": {"notes": ["The remaining notes are on the crystal's structure and ground state.", "Without a U, the gap in r²SCAN of a compound with moments on an open d shell can be several times too narrow."]}, "run_times": {"this_property": ["r²SCAN single point with electric field gradients (24 atoms, 144 k-points, spin-polarised): 23 s on 16 vCPUs (Intel Xeon)."]}}